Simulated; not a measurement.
{"material": "amorphous Ge₁₈Te₄₄Se₃₈", "nominal_atomic_percent": {"Ge": 18.0, "Se": 38.0, "Te": 44.0}, "how_its_cells_were_made": "A learned potential (a NEP) cooled 6 melts of about 100 atoms (starting temperature 1200 K) at 0.7 K/ps, under 0.3 GPa, and another, PET-MAD, annealed them. VASP, in r²SCAN+rVV10 without spin, then relaxed each glass's atoms and volume at 0 K. The melts were cooled under a load, which was chosen to bring six trial glasses near their measured densities. So fast a quench leaves more disorder than a real glass has, and the composition may really crystallise or unmix.", "cell": "Number 6 of 6. One cell's values scatter about the glass's.", "atoms_in_the_cell": {"Ge": 18, "Se": 38, "Te": 44}, "structure": {"method": "A learned potential's quench, last relaxed in r²SCAN+rVV10 by our DFT code.", "cubic_cell_side_angstrom": 14.82, "positions_angstrom": {"Ge": [[4.07, 7.28, 0.82], [2.44, 9.55, 6.17], [14.64, 7.32, 7.55], [6.29, 0.13, 5.71], [8.96, 6.47, 10.87], [9.86, 9.36, 12.85], [12.01, 5.11, 9.24], [6.83, 12.25, 8.22], [14.26, 10.56, 12.75], [9.76, 8.43, 3.1], [1.15, 7.51, 13.46], [7.47, 8.91, 0.98], [4.98, 14.35, 0.72], [1.26, 14.26, 0.57], [6.93, 14.48, 13.05], [5.79, 8.92, 7.06], [8.44, 12.11, 10.84], [12.15, 8.54, 5.11]], "Se": [[14.04, 0.08, 1.51], [6.13, 11.66, 10.43], [8.85, 13.04, 12.99], [1.85, 8.16, 0.8], [2.25, 11.88, 5.37], [2.45, 0.65, 6.06], [1.81, 6.03, 7.74], [5.53, 8.84, 4.69], [12.2, 3.94, 11.26], [0.78, 14.06, 13.01], [5.16, 9.36, 1.22], [6.77, 2.64, 3.12], [8.13, 4.28, 11.48], [6.94, 0.86, 0.31], [5.08, 13.53, 7.24], [6.33, 6.89, 8.25], [0.43, 9.6, 7.6], [8.96, 13.21, 8.79], [9.99, 10.32, 10.69], [7.69, 10.36, 7.08], [10.67, 7.14, 12.38], [12.93, 12.09, 14.03], [8.64, 6.93, 1.62], [9.79, 5.81, 8.69], [12.88, 3.83, 7.4], [9.83, 7.87, 5.4], [13.74, 6.81, 5.42], [1.05, 5.17, 13.18], [4.42, 5.75, 2.52], [13.3, 7.14, 9.5], [13.75, 8.4, 13.57], [7.56, 9.36, 13.46], [4.71, 6.44, 13.5], [4.91, 13.26, 13.39], [12.11, 8.66, 2.73], [3.91, 9.92, 8.09], [8.53, 10.39, 2.53], [2.0, 12.04, 1.24]], "Te": [[2.27, 0.95, 9.83], [11.92, 13.26, 3.25], [14.48, 13.71, 7.68], [2.03, 11.03, 12.65], [2.26, 8.51, 11.32], [1.51, 5.61, 10.36], [11.21, 0.98, 4.99], [11.21, 3.08, 14.56], [12.75, 5.14, 0.62], [7.15, 0.96, 10.85], [0.91, 12.48, 9.88], [5.97, 2.91, 8.24], [8.01, 1.58, 7.03], [0.66, 11.58, 3.42], [10.36, 12.03, 5.28], [5.2, 4.08, 14.27], [14.7, 2.32, 10.51], [11.58, 4.81, 3.42], [12.72, 10.85, 6.23], [1.85, 2.93, 7.14], [5.34, 4.82, 6.15], [12.56, 0.5, 8.84], [6.88, 7.97, 10.58], [3.69, 2.43, 11.84], [3.36, 7.54, 4.33], [4.7, 1.72, 4.37], [5.17, 12.72, 2.77], [13.44, 10.97, 10.31], [4.16, 4.67, 10.33], [14.59, 2.8, 3.59], [7.5, 13.66, 3.8], [0.72, 0.17, 3.98], [10.67, 3.64, 5.94], [0.5, 4.1, 0.91], [10.28, 14.28, 1.34], [3.06, 1.31, 0.81], [1.78, 4.28, 4.66], [7.49, 4.72, 4.61], [7.95, 4.22, 14.0], [11.07, 10.58, 0.03], [13.99, 1.24, 12.98], [10.35, 2.23, 2.44], [9.84, 1.78, 11.09], [11.48, 14.19, 11.05]]}}, "density": {"method": "The volume that VASP's r²SCAN+rVV10 gave after the learned potential's quench.", "known_error": "It was about 4% under the measured density in 32 chalcogenide glasses and films.", "g_per_cm3": 5.06}, "thermal_conductivity": {"method": "Calculated by the harmonic theory of Allen and Feldman, in r²SCAN+rVV10 without spin, by our plane-wave PAW DFT code. That relaxed the cell's atoms again at its volume, to 0.003 eV/Å, and found its force constants by perturbation theory, at 300 eV and Γ. They were interpolated to 4×4×4 wavevectors. The long-ranged forces of the Born charges are left out in this cell, where the filled and empty levels at that k-point, which may be a defect's, lie within 0.5 eV, and the levels there are smeared by 0.05 eV. A mode's diffusivity sums its couplings to the others by the heat flux, and we gave that sum's delta function a Gaussian's standard deviation of 0.32 meV, which is four spacings of the lower half of the modes. The modes have Bose–Einstein statistics, and the structure is frozen at every temperature. Anharmonicity, the long free paths of sound waves, any electrons' heat and a film's interfaces are left out.", "known_error": "It usually reads low, and it failed its check on changes. For about 35 chalcogenide glasses and films at room temperature, it gave a median of about 0.75 of the measured value, and 0.6 to 1.15 for eight in ten. Most bulk selenides read about 0.7, as did Ge₂Sb₂Te₅, the best-measured film, while one laboratory's films and two Te-rich glasses mostly read high. It followed the changes among bulk Ge–Ga–Se glasses, but among like tellurides it did worse than assuming none. Other temperatures are unchecked, and many such glasses soften or crystallise below 600 K.", "cautions": ["Some of these results are doubtful; see the notes after them."], "at_300_k_w_per_m_k": 0.141, "along_x_y_and_z_at_300_k_w_per_m_k": [0.136, 0.136, 0.151], "by_temperature_w_per_m_k": {"100 K": 0.132, "150 K": 0.137, "200 K": 0.139, "250 K": 0.14, "300 K": 0.141, "400 K": 0.141, "500 K": 0.142, "600 K": 0.142}, "notes_on_the_results": {"cautions": ["In this cell, some interpolated modes away from Γ are imaginary, and are left out."]}}, "run_times": ["r²SCAN+rVV10 relaxation, perturbation theory and Allen–Feldman sums in our DFT code (100 atoms): 2,633 s on 16 vCPUs (AMD EPYC)."]}